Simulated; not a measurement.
{"formula": "FeBO3", "space_group": "R-3c", "property": "the optical frequencies, with the atoms that move in each", "method": {"name": "lattice dynamics at Γ, starting from the crystal as relaxed in optB88-vdW", "program": "VASP 6.6.1", "run_in": "optB88-vdW", "as_run": ["VASP calculated the vibrations at Γ from displacements in optB88-vdW, for the relaxed crystal, in its magnetic order."], "in_general": "The harmonic frequencies at the zone centre of the primitive cell are calculated in the ground state's own method and magnetic order, for a metal or an insulator. They leave out the longitudinal shift, anharmonicity and the rest of the zone, so they can't show that a crystal is stable. Against 15 or more crystals' measurements, r²SCAN's and HSE06's highest frequency was typically 2 or 3% off, more if soft. Our DFT code gives the force constants, or VASP the forces on displaced atoms, from which our own scripts take them. The scripts impose the crystal's symmetry and the acoustic sum rule, and find the modes."}, "notes": ["VASP calculated the vibrations at Γ from displacements in optB88-vdW, for the relaxed crystal, in its magnetic order."], "values": {"lowest_optical_vibration_at_Γ_in_cm⁻¹": 201, "highest_vibration_at_Γ_without_the_longitudinal_shift_in_cm⁻¹": 1151}, "structure": {"cell": {"a": 4.65, "c": 14.483}, "sites": [["Fe", "6b", 0, 0, 0], ["B", "6a", 0, 0, 0.25], ["O", "18e", 0.2977, 0, 0.25]], "relaxed_in": "optB88-vdW", "starting_structure": "a measured one from the Crystallography Open Database"}, "notes_on_the_results": {"notes": ["Optical vibrations at Γ in cm⁻¹, each with the element that has the largest share of its kinetic energy: 201 (×2, 76% Fe), 202 (47% Fe), 245 (×2, 51% Fe), 252 (×2, 86% O), 298 (100% Fe), 312 (×2, 73% O), 350 (80% O), 355 (×2, 99% O), 372 (90% O), 435 (82% O), 595 (×2, 91% O), 610 (×2, 90% O), 648 (78% B), 685 (62% B), 893 (100% O), 899 (100% O), 1138 (×2, 74% B), 1151 (×2, 75% B). In a polar crystal these are the transverse frequencies.", "Each element's frequency in cm⁻¹, if one of its atoms moved in every primitive cell, all in step, with the other atoms held, as a root mean square over sites and directions: Fe 224, B 893 and O 551. The root mean square of all the frequencies at Γ, with the three acoustic ones as zero, is 593 cm⁻¹."]}, "run_times": {"this_calculation": ["VASP, optB88-vdW forces in one displaced cell for Γ phonons, 5 runs (10 atoms, 448 k-points, spin-polarised): 5.2 to 8.6 min each on 16 vCPUs, summing to 35 min."]}}